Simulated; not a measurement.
{"formula": "BiAuS2", "space_group": "R-3m", "property": "band gap", "method": {"name": "HSE06, without phonons or spin–orbit coupling, but for the values that name the coupling", "program": "dft", "known_error": "In our tests on 56 compounds of Tl, Pb or Bi, HSE06 without spin–orbit coupling missed the measured gap by 0.5 eV on average, and was usually too wide."}, "notes": ["HSE06's band edges were sought on its k-mesh, at points where the ground state's bands lie at or near their edges, and where its own levels pointed to a narrower gap. So a place that symmetry doesn't fix is usually taken from those bands, and is only rough.", "The change that spin–orbit coupling makes to the gap is from HSE06 made self-consistent with it.", "The gap with the coupling is the one to compare with measurement.", "In our tests on 16 gaps under 4 eV, HSE06 with the coupling was 0.2 eV narrower than measured on average, and it can be 1 eV narrower in an ionic crystal.", "Coordinates of k are in the reciprocal axes of the conventional cell."], "caution": "The crystal's structure or ground state is in some doubt; see the notes after the results.", "values": {"band_gap_eV": 1.44, "gap_type": "indirect", "valence_top_at": "near k = (0.26, 0.26, 1.5)", "conduction_bottom_at": "Γ", "least_direct_gap_eV": 2.4, "least_direct_gap_at": "Γ", "band_gap_with_spin_orbit_eV": 0.8, "least_direct_gap_with_spin_orbit_eV": 1.66}, "structure": {"cell": {"a": 4.165, "c": 22.36}, "sites": [["Bi", "3a", 0, 0, 0], ["Au", "3b", 0, 0, 0.5], ["S", "6c", 0, 0, 0.3987]], "relaxed_in": "r²SCAN+rVV10", "starting_structure": "a calculated one from the Alexandria database"}, "ground_state": {"method": "r²SCAN+rVV10", "program": "dft", "energy_above_hull_meV_per_atom": 91, "band_gap_eV": 1.01, "band_gap_with_spin_orbit_eV": 0.42, "magnetic_order": "none"}, "notes_on_the_results": {"notes": ["The remaining notes are on the crystal's structure and ground state.", "Another structure of this formula, one built by analogy with a form of AgBiS₂, in space group P3_221, lies 36 meV per atom below the crystal."]}, "run_times": {"this_property": ["HSE06 single point with band energies, 2 runs (4 atoms): 8 s (32 k-points, bands at 1 k-point) and 13 s (196 k-points, bands at 3 k-points) on 16 vCPUs (AMD EPYC).", "HSE06+SOC single point with band energies (4 atoms, 32 k-points, bands at 1 k-point): 31 s on 16 vCPUs (AMD EPYC).", "Together these used 14 vCPU-minutes."]}}